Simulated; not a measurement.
{"formula": "ScAu2Ga", "space_group": "P6_3/mmc", "property": "Bader charges", "method": {"name": "r²SCAN, with Bader's analysis of the density", "program": "our DFT code", "known_error": "In our tests on over 100 crystals, our DFT code's and VASP's mean charges of an element differed by 0.01 e in the median, and by about 0.3 e at most, in perchlorates, where our DFT code's match a calculation with all the electrons."}, "notes": ["A Bader charge is not an oxidation state: in a salt it's usually smaller, and in an alloy it also counts how the atoms share the space.", "Our own script averages the atoms' charges, and gives any maximum of the density on a bond between two like atoms of a non-metal or metalloid to those atoms.", "Electrons between the atoms, as in an electride, count as an atom's unless the density has a maximum there.", "The values leave out spin–orbit coupling."], "values": {"mean_charges_e": {"Sc": 1.7, "Au": -1.07, "Ga": 0.43}, "mean_basin_volumes_Å3": {"Sc": 11.2, "Au": 23.4, "Ga": 15.7}}, "structure": {"cell": {"a": 4.434, "c": 8.66}, "sites": [["Sc", "2c", "1/3", "2/3", 0.25], ["Au", "4f", "1/3", "2/3", 0.589], ["Ga", "2a", 0, 0, 0]], "relaxed_in": "r²SCAN", "starting_structure": "a calculated one from the Alexandria database"}, "ground_state": {"method": "r²SCAN", "program": "our DFT code", "energy_above_hull_meV_per_atom": 37, "magnetic_order": "none"}, "run_times": {"this_property": ["Our DFT code, r²SCAN single point with Bader charges (8 atoms, 726 k-points): 35 s on 4 vCPUs (Intel Xeon)."]}}